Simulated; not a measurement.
{"formula": "K2VH2F8", "space_group": "P2_1/c", "property": "a calculation that gave no result", "of": {"calculation": "magnetocrystalline anisotropy", "settings": {"functional": "r2SCAN", "self-consistent": false}}, "method": {"name": "magnetocrystalline anisotropy, for the crystal as relaxed in r²SCAN+U (U = 1 eV on V)", "program": "dft"}, "notes": ["The remaining notes are on the crystal's structure and ground state.", "In our tests on five chlorides and bromides, the gap in r²SCAN with a U was up to 1.5 eV too narrow. We have tested no fluoride, whose gap may be several eV too narrow.", "r²SCAN+U can choose the wrong magnetic order, or give one to a crystal that really has none.", "A U can give moments to a compound with one d electron that really has none, as it does the metal SrVO₃, and VO₂, whose ions really pair."], "caution": "The crystal's structure or ground state is in some doubt; see the notes after the results.", "structure": {"cell": {"a": 5.242, "b": 7.974, "c": 8.534, "beta": 92.25}, "sites": [["K", "4e", 0.4271, 0.1866, 0.7104], ["V", "2a", 0, 0, 0], ["H", "4e", 0.1357, 0.6652, 0.0534], ["F", "4e", 0.0926, 0.2278, 0.9648], ["F", "4e", 0.1714, 0.0046, 0.1906], ["F", "4e", 0.2835, 0.5684, 0.4017], ["F", "4e", 0.2986, 0.6077, 0.0611]], "relaxed_in": "r²SCAN+U (U = 1 eV on V)", "starting_structure": "a guess, made by putting other elements into another crystal's structure, and relaxing or resizing it with learned potentials"}, "ground_state": {"method": "r²SCAN+U", "program": "dft", "energy_above_hull_meV_per_atom": 0, "magnetic_order": "ferromagnetic", "kind_of_order_is_decided_in_this_method": false}, "notes_on_the_results": {"notes": ["The anisotropy is not settled, since second variation couldn't be solved, and self-consistent runs alone aren't made for an order of so low a symmetry. The finest k-mesh has 54 points, with a smearing of 0.05 eV.", "The remaining notes are on the crystal's structure and ground state.", "The magnetic order is undecided, since the lowest states are too close to rank with confidence."]}, "run_times": {"this_calculation": ["r²SCAN single point with force-theorem magnetic anisotropy, stopped by an error (26 atoms, 36 k-points, spin-polarised): 51 s on 16 vCPUs (Intel Xeon).", "r²SCAN single point, 2 runs (26 atoms, spin-polarised): 27 s (36 k-points) and 33 s (54 k-points) on 16 vCPUs (Intel Xeon).", "pymatgen, Ewald sums of magnetic dipoles: 1 s on 4 vCPUs (AMD EPYC).", "Together these used 30 vCPU-minutes."]}}